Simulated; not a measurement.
{"formula": "La3CuSnS7", "space_group": "P6_3", "property": "surface energy and band edges", "of": {"face": "(0 0 0 1)", "terminations": ["S, with 3 La at 1.17 Å beneath it as cut", "Sn, with 3 S at 1.01 Å beneath it as cut"]}, "method": {"name": "r²SCAN on a slab", "program": "dft"}, "notes": ["The cut isn't flat, but goes round some atoms.", "The cut breaks 9.7 La–S (3.02 to 3.42 Å) and 2.2 Sn–S (2.36 Å) bonds per nm², for the two new faces together.", "The slab's two sides differ, so its energy and stress are their means, and any pair of numbers is in the order of the terminations.", "The slab is bare and stoichiometric. A learned potential (PET-OMat) chose its cut.", "The values leave out spin–orbit coupling.", "The remaining notes are on the crystal's structure and ground state.", "r²SCAN puts Cu's and Ag's filled d levels too high, so such a compound's gap is typically 0.6 to 1.1 eV too narrow, and can close."], "caution": "Some of these results are doubtful; see the notes after them.", "structure": {"cell": {"a": 10.334, "c": 6.137}, "sites": [["La", "6c", 0.1352, 0.3569, 0], ["Cu", "2a", 0, 0, 0.0492], ["Sn", "2b", "1/3", "2/3", 0.4246], ["S", "2b", "1/3", "2/3", 0.8091], ["S", "6c", 0.0917, 0.5743, 0.2602], ["S", "6c", 0.0962, 0.2489, 0.5345]], "relaxed_in": "r²SCAN", "starting_structure": "a calculated one from the Materials Project", "slab": {"atoms": 72, "thickness_A": 18.4, "surface_cell": {"a": 10.33, "b": 10.33, "gamma": 120.0}}}, "values": {"mean_surface_energy_J_per_m2": null, "ionisation_energy_eV": null, "electron_affinity_eV": null}, "ground_state": {"method": "r²SCAN", "program": "dft", "energy_above_hull_meV_per_atom": 0, "magnetic_order": "none"}, "notes_on_the_results": {"notes": ["As cut, the slab has an electric field inside, from a polar cut or from charge that passes between its sides, and it wasn't relaxed. Another termination of this face needn't have one. Such a field tilts a slab's levels, and makes its energy depend on its thickness. So its figures are unreliable, and none is given as a value."], "on_the_method": {"known_error": "None applies, since it gives no value."}}, "run_times": {"this_property": ["The learned potential PET-OMat, first guess at the structure, which DFT may not use (24 atoms): 8 s on 4 vCPUs (AMD EPYC).", "The learned potential PET-OMat, screening and relaxations of candidate slabs, 4 runs (at most 128 atoms): from 59 s (1 face) to 8.1 min (14 faces) on 16 vCPUs (AMD EPYC), summing to 14 min.", "r²SCAN relaxation in a fixed cell, 8 runs (cell with vacuum): from 27 s (48 atoms, 3 k-points, 5 steps) to 10 min (144 atoms, 6 k-points, 8 steps) on 16 vCPUs (AMD EPYC), summing to 19 min.", "r²SCAN single point, 22 runs: from 16 s (48 atoms, 4 k-points, cell with vacuum) to 8.4 min (96 atoms, 30 k-points, cell with vacuum) on 16 vCPUs (AMD EPYC), summing to 40 min.", "r²SCAN single point, 6 runs: from 16 s (24 atoms, 16 k-points) to 44 s (24 atoms, 40 k-points) on 4 vCPUs (AMD EPYC), summing to 3.2 min.", "r²SCAN single point (144 atoms, 24 k-points, cell with vacuum): 9.4 min on 32 vCPUs (AMD EPYC).", "r²SCAN single point with band energies, 4 runs (bands at 14 k-points, cell with vacuum): from 2.0 min (72 atoms, 8 k-points) to 9.7 min (144 atoms, 6 k-points) on 16 vCPUs (AMD EPYC), summing to 17 min.", "r²SCAN single point with band energies, 2 runs (24 atoms, bands at 1 k-point): 14 s (16 k-points) and 23 s (36 k-points) on 4 vCPUs (AMD EPYC).", "HSE06 single point with band energies (24 atoms, 36 k-points, bands at 3 k-points): 51 s on 32 vCPUs (AMD EPYC).", "HSE06 single point, 4 runs (cell with vacuum): from 61 s (48 atoms, 2 k-points) to 3.8 min (96 atoms, 2 k-points) on 16 vCPUs (AMD EPYC), summing to 7.5 min.", "Together these used 32 vCPU-hours.", "These runs were for 7 cuts of its faces together."]}}